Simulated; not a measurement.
{"property": "binding energies and charge levels of a defect pair", "host": "monoclinic HfO₂", "formula": "HfO2", "space_group": "P2_1/c", "defect": "Al on a site of Hf next to an interstitial F", "symbol": "Al_Hf–F_i", "method": "The defects' values and the gaps are calculated by DFT, and not measured. The main ones are the hybrid HSE06's, with PBE0's and r²SCAN's beside them where those were obtained. The program is the DFT code, a plane-wave PAW code, at 420 eV, with one mean-value k-point in each supercell. In every functional the cell is held at r²SCAN's lattice, and the host's sites and the distances between them are r²SCAN's. At each charge r²SCAN relaxed many starts in the small cell (sites, bonds made or broken, spins and random moves), and the best of those in the main cell. HSE06 then relaxed the best few at the charges that might be stable, with further starts where a carrier might settle on one atom. PBE0, whose gap is wider, relaxed HSE06's lowest states again. Charged cells have Kumagai and Oba's correction (Phys. Rev. B 89, 195205), by our own code, with the static permittivity. Band edges are the perfect crystal's in the same functional, a hybrid's from a coarse mesh plus r²SCAN's change to a fine one, and they aren't shifted to the measured gap. As a check of the size, r²SCAN's lowest structures were relaxed again in the large cell. There is no spin–orbit coupling, dispersion term or vibrational energy. Each run's spin is collinear and fixed. Open shells with no net spin were tried only on dangling bonds in a covalent crystal, or where some moments had turned over by themselves. Holes on separate anions were mostly tried only with parallel spins, so their net spin is undecided.", "known_error": "Against 60 measured levels of pairs, most of them in Si and none a deep one in an oxide, this method's HSE06 missed by 0.09 eV on average and by at most 0.42, so close levels or spins may be in the wrong order, and 14 of the 60 came out metastable or at or beyond a band's edge. Against 18 measured binding energies HSE06 missed by 0.21 eV on average and by at most 0.74, nearly always binding too strongly. Other functionals' values weren't checked against measurements. Levels in wide-gap oxides and nitrides are probably less sure, since they move with the share of exact exchange. The large cell moved about 95% of r²SCAN's levels and bindings by 0.09 eV or less, though it tends to move a layered host's further. Searching 61 defects again, with three times the random moves, found a lower state in HSE06 for 5 of them, by 0.2 to 0.5 eV, and at 7 of 183 stable charges.", "definitions": "The two parts are nearest neighbours of their kinds of site, and an interstitial lies beside its partner or on an atom beside it. A binding energy is the separate parts' energy less the pair's, so it's positive where they attract. At a fixed charge the parts share it in the cheapest way that their counted states allow, which may leave a hole (h⁺) or an electron (e⁻) to the crystal. At a given Fermi level each has its own stable charge, and electrons come and go at that level. A neutral defect is the lowest of its neutral state and its charged ones with their carriers given to the crystal, at the band's edge or self-trapped. Each charge has the lowest sites, shape and spin that were found for it, so a level may join states on unlike sites. Levels are thermodynamic. Stable charges, structures and unlabelled values are HSE06's. A level at or just beyond an edge is of a localised state, and may lie inside the real gap, above all where HSE06's is too narrow. Another functional's values are for the same charges, from its own valence band, and may lie outside its own gap. They're left out where no such state was obtained in it, or its lowest isn't counted. A state isn't counted if a carrier has over 30% of its weight spread on the far half of the atoms, so shallow, hydrogen-like levels are missing, and such a donor or acceptor shows as charged across the gap. Nor is one in which the host breaks down at an extreme charge, by joining its anions with more holes than the parts bring or by further atoms leaving their sites, though most that have a milder charge's shape do count, as do most pairs with v_O at +2. Such states weren't searched in full. A state's energy is its cell's less the perfect cell's, with its electrons exchanged at the valence band's top and no reservoir for its atoms. Its nearest atoms are in Å from its middle. An atom's moment is the spin in its share of the cell, which can be a neighbour's dangling bond's. A small v is a vacancy.", "notes_with_values_in_HSE06_unless_they_name_another_method": ["Some of these results are doubtful; see the notes after them."], "band_gap_eV": {"HSE06": 5.69, "PBE0": 6.45, "r2SCAN": 4.59}, "binding_energies": {"at_fixed_charge": [{"reaction": "Al_Hf(0) + F_i(0) → Al_Hf–F_i(0)", "binding_eV": {"HSE06": 2.14, "PBE0": 2.13, "r2SCAN": 1.72, "r2SCAN_in_the_large_cell": 1.71}}, {"reaction": "Al_Hf(-1) + F_i(-1) → Al_Hf–F_i(-2)", "binding_eV": {"HSE06": 0.08, "PBE0": 0.08, "r2SCAN": 0.09, "r2SCAN_in_the_large_cell": 0.13}}], "by_fermi_level_in_HSE06": [{"fermi_level": "the host's own trapped hole's", "reaction": "Al_Hf(+1) + F_i(+1) + 2 e⁻ → Al_Hf–F_i(0)", "doubt": "Undecided, since in HSE06 it would move by -0.9 eV with the rearranged states that aren't counted.", "binding_eV": {"HSE06": 1.35}}, {"fermi_level": "mid-gap", "reaction": "Al_Hf(-1) + F_i(-1) → Al_Hf–F_i(-2)", "binding_eV": {"HSE06": 0.08}}, {"fermi_level": "the conduction band's bottom", "reaction": "Al_Hf(-1) + F_i(-1) → Al_Hf–F_i(-2)", "binding_eV": {"HSE06": 0.08}}], "between_neutral_defects_in_HSE06": {"binding_eV": {"HSE06": 2.14}, "with_their_carriers_in_the_crystal": []}}, "stable_charges_in_HSE06": [0, -2], "charge_transition_levels": [{"transition": "(0/-2)", "above_valence_band_eV": {"HSE06": 2.09, "PBE0": 2.46, "r2SCAN": 1.22, "r2SCAN_in_the_large_cell": 1.2}, "below_conduction_band_in_HSE06_eV": 3.6}], "levels_of_metastable_charges_between": [{"transition": "(0/-1)", "above_valence_band_eV": {"HSE06": 2.36, "r2SCAN": 1.31}, "below_conduction_band_in_HSE06_eV": 3.33}, {"transition": "(-1/-2)", "above_valence_band_eV": {"HSE06": 1.81, "r2SCAN": 1.12}, "below_conduction_band_in_HSE06_eV": 3.87}], "parts_alone": {"Al_Hf": {"stable_charges_in_HSE06": [1, 0, -1], "charge_transition_levels": [{"transition": "(+1/0)", "above_valence_band_eV": {"HSE06": 0.48, "PBE0": 0.86}, "below_conduction_band_in_HSE06_eV": 5.21}, {"transition": "(0/-1)", "above_valence_band_eV": {"HSE06": 0.84, "PBE0": 1.22, "r2SCAN": 0.19, "r2SCAN_in_the_large_cell": 0.19}, "below_conduction_band_in_HSE06_eV": 4.85}]}, "F_i": {"stable_charges_in_HSE06": [1, 0, -1], "charge_transition_levels": [{"transition": "(+1/0)", "above_valence_band_eV": {"HSE06": 0.52, "PBE0": 0.9, "r2SCAN": -0.06, "r2SCAN_in_the_large_cell": -0.06}, "below_conduction_band_in_HSE06_eV": 5.17}, {"transition": "(0/-1)", "above_valence_band_eV": {"HSE06": 1.28, "PBE0": 1.66, "r2SCAN": 0.61, "r2SCAN_in_the_large_cell": 0.62}, "below_conduction_band_in_HSE06_eV": 4.41}]}}, "states": [{"method": "HSE06", "charge": 0, "stable_for_fermi_levels_eV": [0.0, 2.09], "net_spin_μB": 0, "structure": "One O lies between the sites, with 1 O at 1.43 Å, 1 Al at 1.87 Å and 1 Hf at 2.15 Å. One Al lies 0.53 Å from a 7-fold site of Hf, with 5 O at 1.79 to 2.20 Å. One F lies 0.75 Å from a 4-fold site of O, with 3 Hf at 2.06 to 2.59 Å and 5 O at 2.27 to 2.55 Å.", "energy_eV": {"HSE06": 14382.301}, "of_which_Kumagai_Oba_correction_eV": 0, "nearest_atoms": ["O -0.57 0.02 -0.60", "Al -1.02 -0.73 1.05", "F 1.59 0.71 -0.44", "O -1.80 0.41 -1.22", "O -1.97 0.72 1.52", "O -2.39 -1.69 0.35", "O -0.12 -2.02 2.00", "Hf 1.57 1.99 1.17", "Hf -0.26 1.62 -2.02", "Hf 2.01 -1.11 -1.56", "O 0.43 0.43 2.22", "O 3.82 -0.08 -1.30", "O 1.29 0.41 -2.93", "O 3.30 0.89 1.41", "O 0.40 2.96 -0.52", "O 0.58 -2.30 -0.63", "O 2.75 -1.70 0.36"], "next_state_found": {"method": "HSE06", "higher_by_eV": {"HSE06": 0.15}, "net_spin_μB": 0, "structure": "One O lies between the sites, with 1 O at 1.45 Å and 3 Hf at 2.18 to 2.52 Å. One F lies 0.91 Å from a 3-fold site of O, with 2 Hf at 2.12 to 2.15 Å, 6 O at 2.37 to 2.60 Å and 1 Al at 2.54 Å. One Al lies on a 7-fold site of Hf, with 5 O at 1.83 to 2.18 Å."}}, {"method": "HSE06", "charge": -1, "stable_for_fermi_levels_eV": null, "net_spin_μB": 1, "structure": "One O lies between the sites, with 5 O at 2.07 to 2.69 Å, 3 Hf at 2.19 to 2.24 Å and 1 F at 2.37 Å. One F lies between the sites, with 3 Hf at 2.12 to 2.65 Å, 6 O at 2.37 to 2.67 Å and 1 Al at 2.64 Å. One Al lies 0.31 Å from a 7-fold site of Hf, with 5 O at 1.83 to 2.13 Å. A 3-fold site of O is empty, 1.47 Å from the O, 1.10 Å from the F and 2.39 Å from the Al. Its largest moments, in μB, are 0.61 on O and 0.35 on O.", "energy_eV": {"HSE06": 14384.66}, "of_which_Kumagai_Oba_correction_eV": 0.233}, {"method": "HSE06", "charge": -2, "stable_for_fermi_levels_eV": [2.09, 5.69], "net_spin_μB": 0, "structure": "One O lies between the sites, with 3 Hf at 2.03 to 2.29 Å, 1 F at 2.38 Å and 3 O at 2.41 to 2.61 Å. One F lies between the sites, with 3 Hf at 2.13 to 2.50 Å, 7 O at 2.37 to 2.75 Å and 1 Al at 2.68 Å. One Al lies 0.33 Å from a 7-fold site of Hf, with 5 O at 1.83 to 2.13 Å. A 3-fold site of O is empty, 1.29 Å from the O, 1.24 Å from the F and 2.41 Å from the Al.", "energy_eV": {"HSE06": 14386.474}, "of_which_Kumagai_Oba_correction_eV": 0.634, "nearest_atoms": ["O -0.26 -0.44 1.53", "F 0.73 0.99 -0.09", "Al -0.59 -0.57 -1.83", "Hf 1.53 -0.94 0.73", "O 0.54 0.73 -2.44", "O 0.87 -1.53 -1.15", "O -1.26 -1.97 -2.89", "O -1.84 0.33 -0.68", "Hf -0.93 1.49 1.15", "O -1.78 0.47 -3.26", "Hf -1.34 -0.58 3.55", "O 3.03 0.51 -0.56", "O -0.45 1.22 3.26", "O 0.62 2.78 1.53", "Hf 2.16 1.89 -1.93", "O 0.78 -2.77 1.31", "O -2.65 0.49 1.99", "O -1.79 -2.31 -0.27", "O -2.17 -2.11 2.32", "O 1.09 3.47 -1.21", "O 0.29 -1.71 3.97", "O 2.46 0.49 2.08"], "next_state_found": {"method": "HSE06", "higher_by_eV": {"HSE06": 0.02}, "net_spin_μB": 0, "structure": "One Al lies on a 7-fold site of Hf, with 6 O at 1.83 to 2.32 Å. One F lies between the sites, with 3 Hf at 2.16 to 2.43 Å and 7 O at 2.28 to 2.71 Å. Those two atoms are 4.12 Å apart."}}, {"method": "HSE06", "charge": -3, "stable_for_fermi_levels_eV": null, "net_spin_μB": 1, "structure": "One F lies between the sites, with 3 Hf at 2.15 to 2.46 Å and 7 O at 2.29 to 2.72 Å. One Al lies 0.37 Å from a 7-fold site of Hf, with 5 O at 1.84 to 1.96 Å. Those two atoms are 4.12 Å apart. Its largest moments, in μB, are 0.29 on Hf.", "energy_eV": {"HSE06": 14392.576}, "of_which_Kumagai_Oba_correction_eV": 1.25}, {"method": "HSE06", "charge": -4, "stable_for_fermi_levels_eV": null, "net_spin_μB": 0, "structure": "One F lies between the sites, with 3 Hf at 2.15 to 2.46 Å and 7 O at 2.28 to 2.72 Å. One Al lies 0.40 Å from a 7-fold site of Hf, with 5 O at 1.84 to 1.91 Å. Those two atoms are 4.13 Å apart.", "energy_eV": {"HSE06": 14398.737}, "of_which_Kumagai_Oba_correction_eV": 2.01}], "search": {"charges_tried": [-6, -5, -4, -3, -2, -1, 0, 1], "r2SCAN_relaxations_in_the_small_cell": 592, "r2SCAN_relaxations_in_the_main_cell": 51, "HSE06_relaxations": 36}, "host_crystal": {"lattice": "relaxed in r²SCAN", "primitive_cell_Å": ["5.1140 0.0000 -0.0063", "0.0000 5.1815 0.0000", "-0.8642 0.0000 5.2243"], "atoms_Å": ["Hf 0.8923 0.2168 1.5230", "Hf 3.3574 4.9648 3.6950", "Hf 3.7896 2.8075 1.0828", "Hf 0.4602 2.3740 4.1351", "O -0.1845 3.8465 2.7241", "O 4.4343 1.3350 2.4938", "O 4.0022 1.2557 5.1060", "O 0.2476 3.9258 0.1120", "O 1.6318 0.8613 3.4243", "O 2.6180 4.3202 1.7937", "O 2.1859 3.4521 4.4058", "O 2.0639 1.7294 0.8121"], "static_permittivity_in_r2SCAN_xx_yy_zz": [19.8, 18.3, 15.0], "supercells": {"small": {"atoms": 96, "nearest_image_Å": 10.6}, "main": {"atoms": 144, "nearest_image_Å": 12.4, "matrix": [[-1, 2, -1], [1, 2, 1], [2, -1, -1]], "k_point": [0.23, -0.23, -0.208]}, "large": {"atoms": 288, "nearest_image_Å": 15.9}}}, "notes_on_the_results": {"notes_with_values_in_HSE06_unless_they_name_another_method": ["Al_Hf–F_i(0) is metastable: in r²SCAN the same atoms are 0.26 eV lower as another defect, which isn't counted and wasn't itself searched. There: One F lies 0.37 Å from a 3-fold site of O, with 1 Al at 1.98 Å, 2 Hf at 2.14 to 2.28 Å and 7 O at 2.44 to 2.77 Å. One Al lies 0.39 Å from a 7-fold site of Hf, with 5 O at 1.87 to 1.97 Å and 1 F at 1.98 Å. One O lies 0.85 Å from a 3-fold site of O, with 1 O at 1.46 Å, 1 Al at 1.87 Å and 2 Hf at 2.34 to 2.73 Å.", "In HSE06, for Fermi levels from 0.00 to 0.91 eV, the atoms of Al_Hf–F_i are lowest at the charge +1, by up to 0.91 eV, with an atom on or near another's site. That is taken as another defect and isn't counted, so the charges that are given as stable there are only metastable. There: One O lies between the sites, with 1 O at 1.30 Å, 1 Al at 1.95 Å and 1 Hf at 2.31 Å. One Al lies 0.70 Å from a 7-fold site of Hf, with 5 O at 1.79 to 2.13 Å. One F lies 0.65 Å from a 4-fold site of O, with 3 Hf at 2.08 to 2.57 Å and 5 O at 2.28 to 2.58 Å. Its largest moments, in μB, are 0.49 on O and 0.39 on O.", "Al_Hf(+1) has a state in which atoms of the host have joined or left their sites to take the further holes, which isn't counted. It would lie under the less positive charges for a Fermi level below 1.15 eV. The state that is given lies 0.98 eV above it.", "Al_Hf(+2) has a state in which atoms of the host have joined or left their sites to take the further holes, which isn't counted. It would lie under the less positive charges for a Fermi level below 0.94 eV.", "F_i(+1) is metastable: in r²SCAN the same atoms are 1.47 eV lower as another defect, which isn't counted and wasn't itself searched. There: One F lies on a 3-fold site of O, with 3 Hf at 2.15 to 2.26 Å and 5 O at 2.34 to 2.71 Å. One O lies 0.82 Å from a 3-fold site of O, with 1 O at 1.47 Å and 3 Hf at 2.15 to 2.41 Å. Those two atoms are 2.34 Å apart.", "F_i(+1) is metastable: in HSE06 the same atoms are 0.35 eV lower as another defect, which isn't counted and wasn't itself searched. There: One O lies between the sites, with 3 O at 2.05 to 2.28 Å, 3 Hf at 2.27 to 2.74 Å and 1 F at 2.35 Å. One F lies on a 3-fold site of O, with 3 Hf at 2.17 to 2.25 Å and 5 O at 2.35 to 2.66 Å. Those two atoms are 2.35 Å apart. Its largest moments, in μB, are 1.19 on O, 0.42 on O, 0.28 on O and 0.12 on O.", "F_i(0) has more of the host's atoms off their sites than at -1, so its further carriers may be held by the rearranged host as much as by the defect.", "In r²SCAN, at some Fermi levels, the atoms of F_i are lower as another defect of charge +2, which isn't counted. There: One O lies between the sites, with 1 O at 1.40 Å and 3 Hf at 2.16 to 2.76 Å. One F lies on a 3-fold site of O, with 3 Hf at 2.16 to 2.29 Å and 6 O at 2.48 to 2.76 Å. Those two atoms are 4.08 Å apart. Its largest moments, in μB, are 0.46 on O, 0.24 on O, 0.13 on O and 0.12 on O.", "In HSE06 the host traps a hole by itself, 0.10 eV from the band's edge, so a further one that a defect holds no more than 0.05 eV deeper isn't counted."]}, "run_times": ["search of many r²SCAN relaxations, four at a time, in the small cell, 11 runs (96 to 97 atoms): 1,937 to 6,564 s each on 16 vCPUs (AMD EPYC).", "r²SCAN relaxation, in the main cell, 52 runs: 79 to 776 s each on 8 vCPUs (AMD EPYC, Intel Xeon).", "HSE06 band edges, in the primitive cell (12 atoms): 17 s on 32 vCPUs (AMD EPYC).", "r²SCAN band edges, in the primitive cell, 2 runs (12 atoms): 8 to 42 s each on 32 vCPUs (AMD EPYC).", "HSE06 relaxation, in the main cell, 37 runs: 7 to 32 s each on one H100.", "HSE06 relaxation, in the main cell, which ended unfinished: 57 s on one H100.", "r²SCAN relaxation, in the large cell: 94 s on 32 vCPUs (AMD EPYC).", "r²SCAN relaxation, in the large cell, 2 runs: 7 to 9 s each on one H100.", "PBE0 relaxation, in the main cell, 3 runs: 7 to 8 s each on one H100.", "PBE0 band edges, in the primitive cell (12 atoms): 15 s on 32 vCPUs (AMD EPYC)."]}